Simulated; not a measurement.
{"formula": "YAgZn", "space_group": "C2/m", "property": "orbital make-up of the electronic states", "method": {"name": "r²SCAN, with Löwdin's projections of the states", "program": "our DFT code", "known_error": "In our tests on 61 crystals, our DFT code and VASP agreed within 0.05 eV on a centre and 1 point on a share nine times in ten, but another choice of orbitals often changes a share by 10 to 60% of itself, and typically moves a centre by 0.1 eV, or by 0.3 for an early metal's d and 0.7 for a metal's p."}, "notes": ["Our DFT code projects the states on free atoms' orbitals, made orthogonal by Löwdin's method, and our own script averages over energy, so counts and shares are approximate.", "A shell's centre is the mean energy of the middle 80% of its filled states, over all its element's atoms, and its marks are the means around their 10% and 90% points. Its count includes its share of the bonds, so a formally empty shell has one too.", "In our tests against measurement (in arXiv:1505.05245 and arXiv:2007.11150), r²SCAN put the d states of Zn and Cd 1.6 to 3.2 eV too high.", "Energies are from the Fermi level, and states are counted down to −12 eV, or −17 for Y 4d and Zn 3d. A shell may have gaps between its marks, so its centre is a mean and needn't be a level. Weight in a distant band can pull a mark far out, and the centre too.", "Densities of states are of both spins, and are converged to about 5%, except beside narrow peaks and in dips. Those at the Fermi level are averaged over about 0.1 eV, so beside a steep edge they take in its tail.", "The d shell of Y is wide enough to take in part of the neighbours' states, so its weight in the filled states and at the Fermi level can be too high."], "caution": "Some of these results are doubtful; see the notes after them.", "values": {"filled_shells": {"Y 4d": {"electrons_per_atom": 2.3, "centre_eV": -1.96, "lower_mark_eV": -5.7, "upper_mark_eV": -0.2}, "Ag 4d": {"electrons_per_atom": 9.8, "centre_eV": -5.26, "lower_mark_eV": -6.1, "upper_mark_eV": -4.5}, "Zn 3d": {"electrons_per_atom": 10.0, "centre_eV": -7.32, "lower_mark_eV": -7.6, "upper_mark_eV": -6.9}}, "states_at_the_fermi_level_per_eV_per_atom": 0.65, "mean_states_per_eV_per_atom_in_ranges_from_the_fermi_level": {"−1.5 to 0 eV": 0.51, "−0.3 to 0 eV": 0.73, "0 to 0.3 eV": 0.63, "0 to 1.5 eV": 0.64}, "shares_at_the_fermi_level_percent": {"Y 4d": 57, "Ag 4d": 2, "the rest": 40}, "states_at_the_fermi_level_per_eV_per_atom_of_its_element": {"Y 4d": 1.11, "Ag 4d": 0.048, "Zn 3d": 0.008}}, "structure": {"cell": {"a": 10.13, "b": 4.597, "c": 7.087, "beta": 130.85}, "sites": [["Y", "4i", 0.0405, 0, 0.2907], ["Ag", "4i", 0.329, 0, 0.2767], ["Zn", "4i", 0.3383, 0, 0.8812]], "relaxed_in": "r²SCAN", "starting_structure": "a calculated one from the Alexandria database"}, "ground_state": {"method": "r²SCAN", "program": "our DFT code", "energy_above_hull_meV_per_atom": 32, "magnetic_order": "none"}, "notes_on_the_results": {"notes": ["Within 1.5 eV of the Fermi level the density of states, per eV and atom and averaged over about 0.1 eV, is highest (0.81) at +0.90 eV. It stays above half of that from −0.97 to +1.48 eV. Within 1.5 eV of the Fermi level it is lowest (0.27) at −1.40 eV.", "The rest of the states lies in shells that aren't named, such as most elements' outer s, or in no orbital, as between the atoms. At the Fermi level it is so large that the named shells are a poor description. Most metals' empty p shells aren't projected on, so their neighbours' counts and shares take in part of that weight."]}, "run_times": {"this_property": ["Our DFT code, r²SCAN single point with density of states (6 atoms, 9×9×9 k-mesh, 17×17×17 k-mesh for the density of states): 55 s on 16 vCPUs (Intel Xeon)."]}}